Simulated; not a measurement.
{"title": "C in place of Si, by its depth in Si(001)-2×1, with its top two layers of Ge", "sort": "surface segregation", "process": "epitaxy on Si from the vapour, or its doping, pretreatment or contamination", "equation": "C (deep) + Si (shallow) → C (shallow) + Si (deep)", "surface": "Si(001)-2×1, with its top two layers of Ge: rows of dimers, eight to a cell. It is clean.", "series": [{"series": "surface segregation, as the top layers change (dopant: C; crystal: Si; face: (001)-2×1; cover: none)", "what_changes": "the top layers", "here": "with its top two layers of Ge, where the dopant replaces only Si, whose outermost layer is the buried third one"}, {"series": "surface segregation, as the dopant changes (crystal: Si; face: (001)-2×1; cover: none; top layers: with its top two layers of Ge; where the dopant replaces only Si, whose outermost layer is the buried third one)", "what_changes": "the dopant", "here": "C"}], "method": {"slab": "The slab has 14 atomic layers, and was built at the bulk's r²SCAN+rVV10 lattice constants. Its lowest two layers are held, as is the underside's ending of H. The top's reconstruction and cover were chosen, and weren't tested against others. The dopant was relaxed from the lattice's sites. No other form, such as an interstitial, was searched for. For this record DFT relaxed all but the 64 held atoms of the slab's 256 (Ge₃₂Si₁₉₁CH₃₂), in a periodic cell of 15.37 by 15.37 Å at 90° (2.36 nm²) that is 32.5 Å high.", "dft": "Plane-wave PAW DFT in our DFT code, with a cutoff of 510 eV (around which the plane waves fade out), the single k-point (0.25, 0.25), Gaussian smearing of 0.02 eV and a dipole correction. Structures were converged on r²SCAN+rVV10's own forces, to 0.03 eV/Å unless a doubt says otherwise, by our optimiser, in which a learned potential only chooses the next point. Each energy is then a single point with a search for lower electronic states, magnetic ones included. The values in HSE06-D3(BJ), rev-vdW-DF2 and RPBE are such single points on r²SCAN+rVV10's structures, and not those methods' own minima or saddles. RPBE has no dispersion term, so can put a state that dispersion binds, as it does a large adsorbed molecule, far too high.", "search": "Each slab was relaxed by DFT from the built lattice, with no search for rebuilt forms, so a lower form may exist."}, "known_errors": ["This sort of step missed our check against measurements. Against 6 measured segregation enthalpies on Si(001) and Ge(001), r²SCAN+rVV10 was off by 0.29 eV on average (53% of their mean size), and too low in 4. On the same structures the error was 0.30 eV (53%) in HSE06-D3(BJ), 0.26 eV (47%) in rev-vdW-DF2, 0.28 eV (51%) in RPBE. Of 9 differences over 0.3 eV between those cases, r²SCAN+rVV10 had the right sign in 8, and was off by 0.39 eV (72%) on average. The references are all one laboratory's, from growth that may not have reached equilibrium, and no compound was checked.", "On our structures, mostly of non-metals, VASP's single points repeated 133 of r²SCAN+rVV10's barriers to 0.008 eV on average (1% of their mean size), and 159 reaction energies to 0.012 eV (1%). A finer k-mesh moved such values by under 0.01 eV on average (under 1%), and by 0.17 eV at most.", "Segregation energies can depend more on the k-mesh than that average, where the dopant gives a carrier. A dopant can also give its carrier to the surface's own states, and its energy then needn't have levelled off by the deep reference's layer.", "Energies are electronic ones, extrapolated to no smearing, with no zero-point, thermal or entropy terms and no spin–orbit coupling. They hold for this slab and coverage, and the slab's size wasn't varied for this case."], "values": [{"quantity": "segregation energy to the third atomic layer (between the dimer rows)", "definition": "The neutral slab's energy with the C atom there, less that with it in the ninth atomic layer, so it's negative where the shallower site is favoured. There is one C atom to 236 Å² of the face, so neither state is the dilute bulk's.", "eV": {"r²SCAN+rVV10": 0.4, "HSE06-D3(BJ)": 0.38, "rev-vdW-DF2": 0.3, "RPBE": 0.26}, "agreement": "The slab's 3 methods with dispersion agree on the sign, and span 0.10 eV, or 25% of r²SCAN+rVV10's value. RPBE, without dispersion, has the same sign as r²SCAN+rVV10."}, {"quantity": "segregation energy to the third atomic layer (under a dimer row)", "definition": "As for the value before, at this site.", "eV": {"r²SCAN+rVV10": -0.42, "HSE06-D3(BJ)": -0.35, "rev-vdW-DF2": -0.39, "RPBE": -0.43}, "agreement": "The slab's 3 methods with dispersion agree on the sign, and span 0.07 eV, or 17% of r²SCAN+rVV10's value. RPBE, without dispersion, has the same sign as r²SCAN+rVV10."}, {"quantity": "segregation energy to the fourth atomic layer (between the dimer rows)", "definition": "As for the value before, at this site.", "eV": {"r²SCAN+rVV10": 0.08, "HSE06-D3(BJ)": 0.08, "rev-vdW-DF2": 0.02, "RPBE": 0.03}, "agreement": "The slab's 3 methods with dispersion agree on the sign, and span 0.06 eV."}, {"quantity": "segregation energy to the fourth atomic layer (under a dimer row)", "definition": "As for the value before, at this site.", "eV": {"r²SCAN+rVV10": -0.54, "HSE06-D3(BJ)": -0.54, "rev-vdW-DF2": -0.49, "RPBE": -0.49}, "agreement": "The slab's 3 methods with dispersion agree on the sign, and span 0.05 eV, or 9% of r²SCAN+rVV10's value. RPBE, without dispersion, has the same sign as r²SCAN+rVV10."}, {"quantity": "segregation energy to the sixth atomic layer", "definition": "As for the value before, at this site.", "eV": {"r²SCAN+rVV10": -0.06, "HSE06-D3(BJ)": -0.06, "rev-vdW-DF2": -0.06, "RPBE": -0.06}, "agreement": "The slab's 3 methods with dispersion agree on the sign, and span 0.00 eV. RPBE, without dispersion, has the same sign as r²SCAN+rVV10."}], "states": {"about": "All of these are r²SCAN+rVV10's, unless a key names another method. An atom's number is its place in the cell, and a bonded neighbour is any atom within about 1.3 times the sum of the covalent radii, which at a saddle can be a mere contact. Bader's charges are left out where their basins were doubtful, and on a slab with covalent bonds between like atoms, where their signs can mislead. Löwdin's are on another scale, and are too positive by the electrons that their orbitals miss, as their mean shows. A slab's gap and edges are those of the whole thin slab at its k-points, surface states and underside included, so they aren't the material's own. Those points omit Γ, so they can overstate even the slab's gap, and serve only to compare states. The dipole is the whole cell's, and is positive where its positive end is on top.", "each": [{"state": "C in the third atomic layer (between the dimer rows)", "formula": "Ge₃₂Si₁₉₁CH₃₂", "forms_relaxed_by_dft": 2, "bonded_neighbours_Å": {"C38": "Si58 1.98, Si54 1.98, Ge23 2.09, Ge22 2.09"}, "loewdin_charges_e": {"C38": -0.7, "mean of all atoms": 0.04}, "gap_eV": {"r²SCAN+rVV10": 0.75, "HSE06-D3(BJ)": 1.12}, "band_edges_from_the_vacuum_eV": {"r²SCAN+rVV10": {"highest_filled": -5.05, "lowest_empty": -4.31}, "HSE06-D3(BJ)": {"highest_filled": -5.17, "lowest_empty": -4.05}}, "dipole_e_Å": 0.0, "positions_Å": "Ge22 4.06 5.88 23.00; Ge23 7.47 5.65 23.00; C38 5.77 5.77 21.79; Si54 5.74 4.10 20.72; Si58 5.79 7.43 20.72"}, {"state": "C in the third atomic layer (under a dimer row)", "formula": "Ge₃₂Si₁₉₁CH₃₂", "forms_relaxed_by_dft": 2, "bonded_neighbours_Å": {"C39": "Si59 1.92, Si55 1.92, Ge23 2.07, Ge24 2.07"}, "loewdin_charges_e": {"C39": -0.76, "mean of all atoms": 0.04}, "gap_eV": {"r²SCAN+rVV10": 0.79, "HSE06-D3(BJ)": 1.15}, "band_edges_from_the_vacuum_eV": {"r²SCAN+rVV10": {"highest_filled": -5.08, "lowest_empty": -4.29}, "HSE06-D3(BJ)": {"highest_filled": -5.19, "lowest_empty": -4.04}}, "dipole_e_Å": -0.05, "positions_Å": "Ge23 8.03 5.77 22.88; Ge24 11.19 5.76 22.88; C39 9.61 5.77 21.54; Si55 9.61 4.11 20.56; Si59 9.61 7.42 20.56"}, {"state": "C in the fourth atomic layer (between the dimer rows)", "formula": "Ge₃₂Si₁₉₁CH₃₂", "forms_relaxed_by_dft": 2, "bonded_neighbours_Å": {"C58": "Si42 2.00, Si38 2.01, Si75 2.01, Si74 2.02"}, "loewdin_charges_e": {"C58": -0.78, "mean of all atoms": 0.04}, "gap_eV": {"r²SCAN+rVV10": 0.76, "HSE06-D3(BJ)": 1.14}, "band_edges_from_the_vacuum_eV": {"r²SCAN+rVV10": {"highest_filled": -5.06, "lowest_empty": -4.3}, "HSE06-D3(BJ)": {"highest_filled": -5.18, "lowest_empty": -4.04}}, "dipole_e_Å": -0.02, "positions_Å": "Si38 5.76 6.06 21.70; Si42 5.76 9.31 21.70; C58 5.77 7.69 20.52; Si74 4.14 7.69 19.33; Si75 7.40 7.69 19.34"}, {"state": "C in the fourth atomic layer (under a dimer row)", "formula": "Ge₃₂Si₁₉₁CH₃₂", "forms_relaxed_by_dft": 2, "bonded_neighbours_Å": {"C59": "Si43 1.97, Si39 1.97, Si75 1.98, Si76 2.00"}, "loewdin_charges_e": {"C59": -0.81, "mean of all atoms": 0.04}, "gap_eV": {"r²SCAN+rVV10": 0.68, "HSE06-D3(BJ)": 1.05}, "band_edges_from_the_vacuum_eV": {"r²SCAN+rVV10": {"highest_filled": -5.02, "lowest_empty": -4.34}, "HSE06-D3(BJ)": {"highest_filled": -5.13, "lowest_empty": -4.08}}, "dipole_e_Å": -0.03, "positions_Å": "Si39 9.62 6.08 21.52; Si43 9.62 9.30 21.52; C59 9.59 7.69 20.39; Si75 7.93 7.69 19.32; Si76 11.29 7.69 19.33"}, {"state": "C in the sixth atomic layer", "formula": "Ge₃₂Si₁₉₁CH₃₂", "forms_relaxed_by_dft": 2, "bonded_neighbours_Å": {"C87": "Si102 2.00, Si75 2.00, Si71 2.01, Si103 2.02"}, "loewdin_charges_e": {"C87": -0.78, "mean of all atoms": 0.04}, "gap_eV": {"r²SCAN+rVV10": 0.75, "HSE06-D3(BJ)": 1.12}, "band_edges_from_the_vacuum_eV": {"r²SCAN+rVV10": {"highest_filled": -5.04, "lowest_empty": -4.29}, "HSE06-D3(BJ)": {"highest_filled": -5.15, "lowest_empty": -4.03}}, "dipole_e_Å": -0.02, "positions_Å": "Si71 7.65 4.13 18.96; Si75 7.67 7.40 18.94; C87 7.66 5.76 17.79; Si102 6.04 5.76 16.62; Si103 9.33 5.77 16.66"}, {"state": "C in the ninth atomic layer", "formula": "Ge₃₂Si₁₉₁CH₃₂", "forms_relaxed_by_dft": 2, "bonded_neighbours_Å": {"C139": "Si122 2.01, Si151 2.01, Si155 2.01, Si123 2.01"}, "loewdin_charges_e": {"C139": -0.77, "mean of all atoms": 0.04}, "gap_eV": {"r²SCAN+rVV10": 0.74, "HSE06-D3(BJ)": 1.11}, "band_edges_from_the_vacuum_eV": {"r²SCAN+rVV10": {"highest_filled": -5.03, "lowest_empty": -4.3}, "HSE06-D3(BJ)": {"highest_filled": -5.15, "lowest_empty": -4.04}}, "dipole_e_Å": -0.01, "positions_Å": "Si122 6.04 7.69 14.87; Si123 9.33 7.69 14.89; C139 7.69 7.69 13.72; Si151 7.69 6.04 12.56; Si155 7.69 9.34 12.56"}]}, "run_times": ["r²SCAN+rVV10 relaxation in our DFT code, with the learned potential PET-MAD choosing the steps, 12 runs (256 atoms): 159 to 481 s each on 16 vCPUs (AMD EPYC, Intel Xeon).", "r²SCAN+rVV10 single point in our DFT code, with a search for lower electronic states, 12 runs (256 atoms): 301 to 566 s each on 16 vCPUs (AMD EPYC, Intel Xeon).", "rev-vdW-DF2 single point in our DFT code, with a search for lower electronic states, 6 runs (256 atoms): 160 to 256 s each on 16 vCPUs (AMD EPYC).", "RPBE single point in our DFT code, with a search for lower electronic states, 6 runs (256 atoms): 140 to 222 s each on 16 vCPUs (AMD EPYC).", "HSE06-D3(BJ) single point in our DFT code, with a search for lower electronic states, 6 runs (256 atoms): 35 to 39 s each on one H200."]}